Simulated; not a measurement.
{"formula": "C14H19NO", "space_group": "P2_1", "property": "relaxed structure and formation energy", "method": {"name": "r²SCAN+rVV10", "program": "dft", "known_error": "On molecular and organic crystals with hydrogen in our tests, none with a Hubbard U, it put 14 formation energies 0.1 eV per atom below their measured enthalpies, and made volumes 5% too small, on average. Its competing phases and elements may have used any of our builds. Put on one zero, their energies agreed within 0.13 meV per atom in nine of ten, but about one magnetic run in fifty ended in another state."}, "notes": ["The hull is built from a list of measured and predicted phases of these elements, in the same method. Most of those were relaxed by a learned potential and then loosely by DFT, which in a few left the potential's cell as it was.", "The formation energy leaves out zero-point energy, which matters with so much hydrogen.", "The cohesive energy is relative to free atoms, and not to free molecules.", "An organic compound can lie far above the hull and still keep, since its bonds change only over high barriers.", "The groups are judged by their atoms' distances, and leave out bonds to metals.", "A label such as C1 counts that element's sites, in the structure's order.", "The formation energy is relative to graphite, H₂ molecules, O₂ molecules and N₂ molecules.", "Our list of phases has no other structure of this formula, so none was compared.", "In a crystal of molecules, the gap in r²SCAN+rVV10 was typically 35 to 45% narrower than by G₀W₀ in our tests."], "structure": {"cell": {"a": 4.914, "b": 11.476, "c": 10.573, "beta": 102.87}, "sites": [["C", "2a", -0.0061, -0.002, 0.1972], ["C", "2a", 0.0257, 0.6139, 0.2515], ["C", "2a", 0.0552, 0.5856, 0.7176], ["C", "2a", 0.119, 0.5902, 0.0239], ["C", "2a", 0.1122, 0.0833, 0.4072], ["C", "2a", 0.1778, 0.4889, 0.9389], ["C", "2a", 0.2118, 0.7542, 0.8709], ["C", "2a", 0.1972, 0.5598, 0.1666], ["C", "2a", 0.2768, 0.6776, 0.7611], ["C", "2a", 0.282, 0.7016, 0.0066], ["C", "2a", 0.3196, 0.7557, 0.6507], ["C", "2a", 0.3202, 0, 0.4425], ["C", "2a", 0.3611, 0.9198, 0.35], ["C", "2a", 0.409, 0.3316, 0.6218], ["H", "2a", 0.0094, 0.2794, 0.1554], ["H", "2a", -0.0095, 0.7064, 0.2287], ["H", "2a", 0.1048, 0.1106, 1.0012], ["H", "2a", 0.0825, 0.1474, 0.4779], ["H", "2a", 0.1395, 0.8128, 0.6171], ["H", "2a", 0.1263, 0.6023, 0.3534], ["H", "2a", 0.1265, 0.4063, 0.9793], ["H", "2a", 0.1788, 0.0711, 0.768], ["H", "2a", 0.2494, 0.7678, 0.0763], ["H", "2a", 0.3323, 0.8349, 0.874], ["H", "2a", 0.2568, 0.3494, 0.6805], ["H", "2a", 0.3014, 0.334, 0.5199], ["H", "2a", 0.3542, 0.7053, 0.5682], ["H", "2a", 0.4011, 0.4867, 0.9395], ["H", "2a", 0.4752, 0.6322, 0.8001], ["H", "2a", 0.4478, 0.9974, 0.5405], ["H", "2a", 0.4996, 0.8121, 0.6843], ["H", "2a", 0.505, 0.6798, 0.0321], ["H", "2a", 0.4893, 0.2437, 0.6461], ["O", "2a", 0.3947, 0.4962, 0.21], ["N", "2a", 0.1974, 0.9189, 0.2302]], "relaxed_in": "r²SCAN+rVV10", "before_relaxation": {"source": "a measured one from the Crystallography Open Database", "space_group": "P2_1", "cell": {"a": 4.982, "b": 11.768, "c": 10.667, "beta": 101.62}, "sites": [["C", "2a", 0.0022, 0, 0.1963], ["C", "2a", 0.032, 0.6071, 0.253], ["C", "2a", 0.041, 0.5866, 0.7193], ["C", "2a", 0.1132, 0.5877, 0.0242], ["C", "2a", 0.1263, 0.0836, 0.4022], ["C", "2a", 0.1704, 0.4904, 0.9365], ["C", "2a", 0.1904, 0.7504, 0.8713], ["C", "2a", 0.1958, 0.5557, 0.1645], ["C", "2a", 0.255, 0.6778, 0.7602], ["C", "2a", 0.2657, 0.6975, 0.0045], ["C", "2a", 0.2904, 0.7564, 0.6506], ["C", "2a", 0.3273, 0.0014, 0.4341], ["C", "2a", 0.3634, 0.9224, 0.3429], ["C", "2a", 0.4144, 0.3342, 0.6319], ["H", "2a", 0.0083, 0.2673, 0.147], ["H", "2a", 0.008, 0.6885, 0.2351], ["H", "2a", 0.088, 0.1038, 0.9953], ["H", "2a", 0.1021, 0.1387, 0.4641], ["H", "2a", 0.1245, 0.8023, 0.6241], ["H", "2a", 0.1285, 0.5962, 0.3418], ["H", "2a", 0.1324, 0.4168, 0.9744], ["H", "2a", 0.1479, 0.0702, 0.7597], ["H", "2a", 0.2305, 0.7543, 0.0678], ["H", "2a", 0.2885, 0.8237, 0.8726], ["H", "2a", 0.2914, 0.3445, 0.692], ["H", "2a", 0.3104, 0.3423, 0.544], ["H", "2a", 0.3215, 0.7108, 0.578], ["H", "2a", 0.3665, 0.4916, 0.9313], ["H", "2a", 0.4343, 0.6389, 0.792], ["H", "2a", 0.4389, 0.9993, 0.5175], ["H", "2a", 0.4478, 0.8066, 0.6793], ["H", "2a", 0.4648, 0.6814, 0.0233], ["H", "2a", 0.4966, 0.2583, 0.6431], ["O", "2a", 0.3891, 0.4933, 0.203], ["N", "2a", 0.1992, 0.9208, 0.2259]]}}, "values": {"formation_energy_eV_per_atom": -0.148, "energy_above_hull_meV_per_atom": 115, "cohesive_energy_eV_per_atom": 4.72, "band_gap_eV": 3.97, "gap_is_direct": false, "least_direct_gap_eV": 3.98, "density_g_per_cm3": 1.24, "volume_Å3_per_atom": 8.3, "magnetic_order": "none", "covalent_groups_of_non_metals_per_formula_unit": {"C14H19NO": 1}, "dimensions_of_bonding": 0, "is_polar": true, "nearest_neighbours_Å": {"C–H": 1.08, "C–O": 1.22, "C–N": 1.34, "C–C": 1.39}, "neighbours": {"C1 and C13": "1 N at 1.34 Å and 2 C at 1.39 to 1.50 Å", "C2, C11 and C14": "3 H at 1.09 to 1.10 Å and 1 C at 1.50 to 1.52 Å", "C3": "3 C (1 at 1.39, 1 at 1.41 and 1 at 1.51 Å)", "C4 and C9": "1 H at 1.10 Å and 3 C at 1.51 to 1.54 Å", "C5 and C12": "1 H at 1.08 to 1.09 Å and 2 C at 1.39 Å (C–C–C 119 to 121°)", "C6, C7 and C10": "2 H at 1.09 to 1.10 Å (106 to 107° apart) and 2 C at 1.50 to 1.54 Å (C–C–C 112 to 116°)", "C8": "1 O at 1.22 Å and 2 C at 1.50 and 1.51 Å", "H1, H2, H3, H4, H5, H6, H7, H8, H9, H10, H11, H12, H13, H14, H15, H16, H17, H18 and H19": "1 C at 1.08 to 1.10 Å", "O": "1 C at 1.22 Å", "N": "2 C at 1.34 Å (120° apart)"}, "lowest_mixture_of_other_formulas": [{"formula": "CH4", "space_group": "I-43m", "share_of_atoms": 0.5, "formation_energy_eV_per_atom": -0.258, "structure_is_from": "the Materials Project"}, {"formula": "C", "share_of_atoms": 0.3}, {"formula": "NH3·H2O", "space_group": "Pbca", "share_of_atoms": 0.2, "formation_energy_eV_per_atom": -0.675}], "energy_above_that_mixture_meV_per_atom": 115}, "measured": ["Measured at 150 K: a = 4.982 Å, b = 11.768 Å, c = 10.667 Å and β = 101.62° (Zhang et al., Organic & biomolecular chemistry, 2021; COD 7158217). The relaxed volume is 5.1% smaller. In the measured cell, the relaxed fractional coordinates put every atom but H within 0.15 Å of its measured place, and every H within 0.28 Å. A measured place of H is often rough, above all where it was found with X-rays, which hardly see H and put it too near the atom that it is bonded to."], "notes_on_the_results": {"notes": ["DFT reaches this structure both by itself and after a learned potential has taken the relaxation's first steps. No distortion of lower symmetry was looked for, except any that an order of spins or orbitals brings, so the crystal may be unstable against one.", "Its volume ends 5% smaller than in the measured structure from which it began. The calculation leaves out thermal and zero-point expansion.", "The strongest bonds, judged by their lengths, form separate C₁₄H₁₉ON groups, and the shortest contact between those is H–H at 2.18 Å. Between atoms other than H it is C–O at 3.29 Å.", "No moments survive from a start with parallel spins.", "The band gap is indirect, from the zone-boundary point k = (0.5, 0, 0) to the zone-boundary point k = (0.5, 0, −0.5). The least direct gap lies at the zone-boundary point k = (0.5, 0, 0). Here k is in the reciprocal axes of the conventional cell."]}, "run_times": {"relaxation_and_ground_state": ["The learned potential PET-MAD, first guess at the structure, which DFT may not use (70 atoms): 43 s on 4 vCPUs (AMD EPYC).", "r²SCAN+rVV10 single point, 2 runs (70 atoms, 20 k-points, spin-polarised): 26 to 31 s each on 16 vCPUs (Intel Xeon).", "r²SCAN+rVV10 relaxation, 5 runs (70 atoms): from 9 s (20 k-points, 2 steps) to 61 s (20 k-points, 14 steps) on 16 vCPUs, summing to 2.1 min.", "r²SCAN+rVV10 single point with band energies, 2 runs (70 atoms, 20 k-points): 9 s (bands at 17 k-points) and 17 s (bands at 57 k-points) on 16 vCPUs (AMD EPYC).", "Together these used 59 vCPU-minutes."]}}